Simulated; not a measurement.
{"formula": "Ac2IrHg", "space_group": "R-3m", "property": "electric field gradients and quadrupole couplings", "method": {"name": "r²SCAN", "program": "dft", "known_error": "These runs use's own PAW data, which differ from the ground state's."}, "notes": ["The gradients are for atoms at rest. Vzz is the tensor's principal value of largest size. A coupling is the size of eQVzz/h, for the isotope's tabulated quadrupole moment Q (Stone, IAEA, INDC(NDS)-0833, 2021).", "Spin–orbit coupling is left out, which can move the gradients at and beside Ir and Hg. In our tests it moved some heavy elements' by next to nothing, and Bi's in Bi₂Se₃ by over half.", "We haven't compared a gradient at Ac and Hg with measurement, so the known error doesn't cover it."], "caution": "Some of these results are doubtful; see the notes after them.", "values": {"sites": {"Ac": {"Vzz_1e21_V_per_m2": 1.67, "asymmetry": 0.0}, "Ir": {"Vzz_1e21_V_per_m2": -8.32, "asymmetry": 0.0, "isotope": "191Ir", "quadrupole_coupling_size_MHz": 164, "highest_NQR_line_MHz": 82.1}, "Hg": {"Vzz_1e21_V_per_m2": -7.27, "asymmetry": 0.0, "Vzz_axis": "along c", "isotope": "201Hg", "quadrupole_coupling_size_MHz": 68.0, "highest_NQR_line_MHz": 34.0}}}, "structure": {"cell": {"a": 4.355, "c": 24.234}, "sites": [["Ac", "6c", 0, 0, 0.2666], ["Ir", "3a", 0, 0, 0], ["Hg", "3b", 0, 0, 0.5]], "relaxed_in": "r²SCAN", "starting_structure": "a calculated one from the Alexandria database"}, "ground_state": {"method": "r²SCAN", "program": "dft", "energy_above_hull_meV_per_atom": 0, "magnetic_order": "none"}, "notes_on_the_results": {"notes": ["The gradient at Ir is less sure than the known error says.", "At Ac and Ir, a coarser mesh of k-points may change the gradient by up to a quarter, or by 0.04 × 10²¹ V/m² where it is small."]}, "run_times": {"this_property": ["r²SCAN single point with electric field gradients (4 atoms, 8,788 k-points): 3.8 min on 4 vCPUs (Intel Xeon).", "r²SCAN single point with electric field gradients on a coarser k-mesh as a check (4 atoms, 3,200 k-points): 88 s on 4 vCPUs (Intel Xeon).", "Together these used 21 vCPU-minutes."]}}